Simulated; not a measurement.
{"formula": "BaZr(PO4)2", "space_group": "C2/m", "property": "band gap under pressure", "method": {"name": "r²SCAN, from cells of slightly less and more volume with the shape and atoms relaxed, at 0 K", "program": "dft", "known_error": "In our tests of r²SCAN on nine mostly stiff crystals without moments, the gap's dE/d ln V was on average 1.0 eV from the measured one and its dE/dP 7 meV per GPa, though a soft crystal's error per GPa can be many times that."}, "notes": ["The remaining notes are on the crystal's structure and ground state.", "The gap in r²SCAN is typically 20 to 30% too narrow, by our tests."], "caution": "Some of these results are doubtful; see the notes after them.", "values": {"gap_slope_with_pressure_meV_per_GPa": null, "gap_slope_with_log_volume_eV": null, "least_direct_gap_slope_with_log_volume_eV": -1.24, "hydrostatic_bulk_modulus_GPa": 52.6}, "structure": {"cell": {"a": 8.565, "b": 5.334, "c": 7.911, "beta": 93.41}, "sites": [["Ba", "2a", 0, 0, 0], ["Zr", "2c", 0, 0, 0.5], ["P", "4i", 0.3638, 0, 0.7209], ["O", "4i", 0.2287, 0, 0.5846], ["O", "4i", 0.3124, 0, 0.9002], ["O", "8j", 0.0351, 0.2645, 0.3093]], "relaxed_in": "r²SCAN", "starting_structure": "a calculated one from the Materials Project"}, "ground_state": {"method": "r²SCAN", "program": "dft", "energy_above_hull_meV_per_atom": 0, "band_gap_eV": 4.97, "magnetic_order": "none"}, "notes_on_the_results": {"notes": ["With 2% less and more volume (steps of 0.02 in ln V), and the shape and atoms relaxed, the pressure changes by +1.06 and −1.05 GPa, which is a bulk modulus of 52.6 GPa. Each 1% of volume changes a by 0.64%, b by 0.08% and c by 0.26%, and the angles too.", "The r²SCAN gap changes by +46 meV when squeezed and by −61 meV when stretched. Those make no single slope, as the bottom of the conduction bands moves to another k-point when squeezed. The squeezed side alone gives a dE/d ln V of −2.28 eV and the stretched side −3.04, and neither counts as a result.", "The least direct gap changes by +24 meV when squeezed and by −25 meV when stretched, so its dE/d ln V is −1.24 eV and its dE/dP is 23.5 meV per GPa."]}, "run_times": {"this_property": ["r²SCAN relaxation in a fixed cell, 7 runs (12 atoms, 240 k-points): from 11 s (3 steps) to 62 s (7 steps) on 16 vCPUs, summing to 4.2 min.", "r²SCAN single point with band energies, 3 runs (12 atoms, 48 k-points, bands at 54 k-points): 8 to 9 s each on 4 vCPUs (AMD EPYC), summing to 26 s.", "Together these used 68 vCPU-minutes."]}}